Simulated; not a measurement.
{"formula": "Y2RhCu", "space_group": "P2_1/m", "property": "plasma frequency and Fermi velocity", "method": {"name": "r²SCAN", "program": "The DFT code and BoltzTraP2 26.3.1", "known_error": "In our tests on 28 metals, its plasma frequencies missed the measured ones by 13% in the median and were mostly too high, most of all in the magnets Fe and FeSn, at 1.7 and 2.6 times the measured."}, "notes": ["BoltzTraP2 interpolated the bands from 2478 irreducible k-points. The sums over the Fermi surface are at 300 K, without spin–orbit coupling. The plasma frequency is Drude's, unscreened. All electrons are taken to have one mean free path λ, which isn't calculated. Correlations that make electrons heavier are left out."], "caution": "The crystal's structure or ground state is in some doubt; see the notes after the results.", "structure": {"cell": {"a": 5.585, "b": 4.275, "c": 7.643, "beta": 110.32}, "sites": [["Y", "2e", 0.2184, 0.25, 0.4347], ["Y", "2e", 0.2256, 0.25, 0.9276], ["Rh", "2e", 0.6529, 0.25, 0.2855], ["Cu", "2e", 0.6505, 0.25, 0.7886]], "relaxed_in": "r²SCAN", "starting_structure": "a calculated one from the Open Quantum Materials Database"}, "values": {"plasma_frequency_eV": 3.88, "rms_fermi_velocity_1e5_m_per_s": 4.02, "resistivity_times_mean_free_path_1e-16_ohm_m2": 14.1, "lowest_plasma_frequency_eV": 3.07, "highest_plasma_frequency_eV": 4.55, "resistivity_times_mean_free_path_along_best_axis_1e-16_ohm_m2": 10.3, "resistivity_times_mean_free_path_along_worst_axis_1e-16_ohm_m2": 22.9}, "ground_state": {"method": "r²SCAN", "program": "dft", "energy_above_hull_meV_per_atom": 0, "magnetic_order": "none"}, "notes_on_the_results": {"notes": ["The plasma frequency is 4.55 eV along b, 3.87 at 9° from c and 3.07 at 9° from the normal to the bc plane, with a root mean square of 3.88. On their own k-mesh, these sums have 0.76 states per eV and atom at the Fermi level.", "The resistivity times λ is 10.3 × 10⁻¹⁶ Ω m² along b, 13.9 at 9° from c and 22.9 at 9° from the normal to the bc plane, with a harmonic mean of 14.1.", "The remaining notes are on the crystal's structure and ground state.", "Learned potentials relaxed some other structures of this formula and put them higher, and DFT didn't calculate them, so one may still be lower."]}, "run_times": {"this_property": ["r²SCAN single point with band energies, 8 runs (8 atoms, 270 k-points): from 11 s (bands at 144 k-points) to 34 s (bands at 885 k-points) on 16 vCPUs, summing to 2.6 min.", "BoltzTraP2, band interpolation and Boltzmann transport, 4 runs (8 atoms, 5 bands): from 5 s (144 irreducible k-points) to 34 s (2,478 irreducible k-points) on 4 vCPUs (AMD EPYC), summing to 52 s.", "Together these used 46 vCPU-minutes."]}}